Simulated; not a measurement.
{"formula": "MgSnO3", "space_group": "I4/mcm", "property": "relaxed structure and formation energy", "method": {"name": "r²SCAN", "program": "dft", "known_error": "On oxides and halides in our tests, it missed measured formation enthalpies by 0.07 eV per atom and volumes by 1% on average. Its competing phases and elements may have used any of our builds. Put on one zero, their energies agreed within 0.13 meV per atom in nine of ten, but about one magnetic run in fifty ended in another state."}, "notes": ["The values with spin–orbit coupling rest on a further run, with no atom moved. All the others leave it out.", "The hull is built from a list of measured and predicted phases of these elements, in the same method. Most of those were relaxed by a learned potential and then loosely by DFT, which in a few left the potential's cell as it was.", "A label such as O1 counts that element's sites, in the structure's order.", "The formation energy is relative to hcp Mg, grey Sn and O₂ molecules.", "The gap of an oxide of Zn, Cd, In or tetravalent Sn in r²SCAN is often half the real one."], "caution": "Some of these results are doubtful; see the notes after them.", "values": {"formation_energy_eV_per_atom": -1.949, "energy_above_hull_meV_per_atom": 369, "cohesive_energy_eV_per_atom": 4.65, "band_gap_eV": 2.42, "gap_is_direct": false, "least_direct_gap_eV": 2.7, "density_g_per_cm3": 5.38, "volume_Å3_per_atom": 11.78, "magnetic_order": "none", "formation_energy_with_spin_orbit_eV_per_atom": -1.945, "band_gap_with_spin_orbit_eV": 2.42, "least_direct_gap_with_spin_orbit_eV": 2.69, "dimensions_of_bonding": 3, "is_polar": false, "nearest_neighbours_Å": {"Sn–O": 1.95, "Mg–O": 2.32}, "neighbours": {"Mg": "8 O (4 at 2.32 and 4 at 2.75 Å) [4 more O at 3.28 Å]", "Sn": "6 O (2 at 1.95 and 4 at 2.06 Å) [SnO₆ octahedron]", "O1": "2 Sn at 1.95 Å (180° apart) and 4 Mg at 2.75 Å", "O2": "2 Sn at 2.06 Å (141° apart) and 2 Mg at 2.32 Å"}, "shortest_distances_of_other_pairs_Å": {"Mg–Sn": 3.37, "Mg–Mg": 3.88, "Sn–Sn": 3.88}, "lowest_mixture_of_other_formulas": [{"formula": "Mg2SnO4", "space_group": "P4_122", "share_of_atoms": 0.7, "formation_energy_eV_per_atom": -2.511, "structure_is_from": "Alexandria"}, {"formula": "SnO2", "space_group": "P4_2/mnm", "share_of_atoms": 0.3, "formation_energy_eV_per_atom": -1.869, "structure_is_from": "the Materials Project"}], "energy_above_that_mixture_meV_per_atom": 369}, "measured": ["Measured on MgSnO3 (phase not stated): optical gap 3.38 eV (film, direct allowed, spray-deposited from 1:1 Mg:Sn solution, annealed at 500 C, Tauc plot)."], "structure": {"cell": {"a": 5.491, "c": 7.815}, "sites": [["Mg", "4b", 0, 0.5, 0.25], ["Sn", "4c", 0, 0, 0], ["O", "4a", 0, 0, 0.25], ["O", "8h", 0.1615, 0.6615, 0]], "relaxed_in": "r²SCAN", "before_relaxation": {"source": "a guess, made by putting other elements into another crystal's structure, and relaxing or resizing it with learned potentials", "space_group": "I4/mcm", "cell": {"a": 5.489, "c": 7.815}, "sites": [["Mg", "4b", 0, 0.5, 0.25], ["Sn", "4c", 0, 0, 0], ["O", "4a", 0, 0, 0.25], ["O", "8h", 0.1604, 0.6604, 0]]}}, "notes_on_the_results": {"notes": ["A learned potential took the relaxation's first steps, and DFT finished it. Its relaxation looked for no distortion of lower symmetry, except any that an order of spins or orbitals brings. A separate calculation of its harmonic phonons, in the same method, gave an imaginary mode. That may mean that the crystal would distort at 0 K. These values are for the structure as given.", "Through its 8 O, Mg shares edges with 6 Mg and 8 Sn, and corners with 4 Mg. Through its 6 O, Sn shares edges with 8 Mg, and corners with 6 Sn (Sn–O–Sn 141 to 180°).", "Another structure of this formula, one from the Materials Project in space group R-3, lies 360 meV per atom below the crystal. That structure has a formation energy of −2.309 eV per atom and 11.3 Å³ per atom, and is listed with 10 atoms in its primitive cell. On its own mesh of k-points, that structure's gap is 3.5 eV in r²SCAN.", "The relaxed crystal is itself among the listed phases, one built by analogy with a form of SrSnO₃.", "No moments survive from a start with parallel spins.", "The band gap is indirect, from the zone-boundary point k = (0.5, 0.5, 0) to Γ. The least direct gap lies at Γ. Here k is in the reciprocal axes of the conventional cell."]}, "run_times": {"relaxation_and_ground_state": ["The learned potential PET-MAD, first guess at the structure, which DFT may not use (10 atoms): 13 s on 4 vCPUs (AMD EPYC).", "r²SCAN single point, 3 runs (10 atoms): from 6 s (75 k-points, spin-polarised) to 9 s (7×7×7 k-mesh) on 4 vCPUs (AMD EPYC), summing to 23 s.", "r²SCAN relaxation (10 atoms, 75 k-points, 5 steps): 9 s on 4 vCPUs (AMD EPYC).", "r²SCAN single point with band energies, 2 runs (10 atoms, 75 k-points): 5 s (bands at 8 k-points) and 8 s (bands at 62 k-points) on 4 vCPUs (AMD EPYC).", "r²SCAN+SOC single point with band energies (10 atoms, 75 k-points, bands at 9 k-points): 10 s on 4 vCPUs (AMD EPYC).", "Together these used 4.5 vCPU-minutes."]}}